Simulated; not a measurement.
{"formula": "Rh5Ga2Sb", "space_group": "Pbam", "property": "relaxed structure and formation energy", "method": {"name": "r²SCAN", "program": "dft", "known_error": "On alloys and other crystals with few anions or none in our tests, it missed measured formation enthalpies by 0.05 eV per atom and volumes by 1.5% on average. Its competing phases and elements may have used any of our builds. Put on one zero, their energies agreed within 0.13 meV per atom in nine of ten, but about one magnetic run in fifty ended in another state."}, "notes": ["A learned potential took the relaxation's first steps, and DFT finished it. No distortion of lower symmetry was looked for, except any that an order of spins or orbitals brings, so the crystal may be unstable against one.", "The values with spin–orbit coupling rest on a further run, with no atom moved and the spins started along c. All the others leave it out.", "The hull is built from a list of measured and predicted phases of these elements, in the same method. Most of those were relaxed by a learned potential and then loosely by DFT, which in a few left the potential's cell as it was.", "In our tests the cohesive energies of 22 transition metals missed by 0.4 eV per atom on average, and a compound carries its elements' errors in proportion.", "The states at the Fermi level are averaged over about 0.1 eV.", "A label such as Rh1 counts that element's sites, in the structure's order.", "The formation energy is relative to fcc Rh, α-Ga and rhombohedral Sb.", "Our list of phases has no other structure of this formula, so none was compared."], "caution": "Some of these results are doubtful; see the notes after them.", "values": {"formation_energy_eV_per_atom": -0.484, "energy_above_hull_meV_per_atom": 21, "cohesive_energy_eV_per_atom": 4.91, "band_gap_eV": 0.0, "states_at_fermi_level_per_eV_per_atom": 0.7, "unenhanced_sommerfeld_coefficient_mJ_per_K2_per_mol_of_atoms": 1.66, "density_g_per_cm3": 10.94, "volume_Å3_per_atom": 14.71, "magnetic_order": "ferromagnetic", "kind_of_order_is_decided_in_this_method": false, "net_moment_μB_per_formula_unit": 0.25, "formation_energy_with_spin_orbit_eV_per_atom": -0.479, "band_gap_with_spin_orbit_eV": 0.0, "states_at_fermi_level_with_spin_orbit_per_eV_per_atom": 0.74, "dimensions_of_bonding": 3, "is_polar": false, "nearest_neighbours_Å": {"Rh–Ga": 2.47, "Rh–Sb": 2.53}, "neighbours": {"Rh1": "4 Ga at 2.66 Å, 2 Sb at 2.72 Å and 8 Rh (2 at 2.92, 4 at 2.97 and 2 at 3.07 Å)", "Rh2": "1 Sb at 2.53 Å, 4 Ga (2 at 2.58 and 2 at 2.85 Å) and 8 Rh at 2.75 to 3.07 Å", "Rh3": "4 Ga (2 at 2.47 to 2.53 and 2 at 2.91 to 3.02 Å), 2 Sb at 2.56 Å and 7 Rh (2 at 2.83, 2 at 2.97 and 3 at 2.98 Å)", "Ga": "10 Rh at 2.47 to 3.02 Å", "Sb": "8 Rh (2 at 2.53, 4 at 2.56 and 2 at 2.72 Å) [cube]"}, "shortest_distances_of_other_pairs_Å": {"Ga–Sb": 3.3, "Ga–Ga": 3.32}, "lowest_mixture_of_other_formulas": [{"formula": "Rh2Ga", "space_group": "Pnma", "share_of_atoms": 0.562, "formation_energy_eV_per_atom": -0.487, "structure_is_from": "Alexandria"}, {"formula": "Rh3Sb2", "space_group": "Cmcm", "share_of_atoms": 0.312, "formation_energy_eV_per_atom": -0.449, "structure_is_from": "our own calculations"}, {"formula": "RhGa", "space_group": "Pm-3m", "share_of_atoms": 0.125, "formation_energy_eV_per_atom": -0.727, "structure_is_from": "the Materials Project"}], "energy_above_that_mixture_meV_per_atom": 21}, "structure": {"cell": {"a": 5.446, "b": 10.399, "c": 4.157}, "sites": [["Rh", "2a", 0, 0, 0], ["Rh", "4g", 0.1482, 0.2695, 0], ["Rh", "4h", 0.1721, 0.6113, 0.5], ["Ga", "4h", 0.121, 0.8534, 0.5], ["Sb", "2c", 0, 0.5, 0]], "relaxed_in": "r²SCAN", "before_relaxation": {"source": "a calculated one from the Alexandria database", "space_group": "Pbam", "cell": {"a": 5.504, "b": 10.476, "c": 4.197}, "sites": [["Rh", "2a", 0, 0, 0], ["Rh", "4g", 0.1469, 0.2689, 0], ["Rh", "4h", 0.1735, 0.6104, 0.5], ["Ga", "4h", 0.1232, 0.8537, 0.5], ["Sb", "2c", 0, 0.5, 0]]}}, "notes_on_the_results": {"notes": ["Its moments are too faint for the states to be ranked, so the kind of order isn't decided.", "The relaxed crystal is itself among the listed phases, one built by analogy with a form of Rh₅Ga₂As.", "DFT often gives a metal weak moments that the real one lacks, so this one's may not be real."]}, "run_times": {"relaxation_and_ground_state": ["The learned potential PET-MAD, first guess at the structure, which DFT may not use (16 atoms): 21 s on 4 vCPUs (AMD EPYC).", "r²SCAN single point, 2 runs (16 atoms): 12 s (140 k-points, light settings) and 34 s (48 k-points, spin-polarised) on 4 vCPUs (Intel Xeon).", "r²SCAN single point, 11 runs (16 atoms, spin-polarised): from 11 s (140 k-points, light settings) to 59 s (378 k-points) on 16 vCPUs, summing to 4.0 min.", "r²SCAN relaxation (16 atoms, 168 k-points, spin-polarised, 6 steps): 30 s on 16 vCPUs (AMD EPYC).", "r²SCAN single point with band energies (16 atoms, 378 k-points, bands at 183 k-points, spin-polarised): 91 s on 16 vCPUs (Intel Xeon).", "r²SCAN single point with density of states (16 atoms, 108 k-points, 864-point k-mesh for the density of states, spin-polarised): 46 s on 16 vCPUs (Intel Xeon).", "r²SCAN+SOC single point with density of states (16 atoms, 108 k-points, 864-point k-mesh for the density of states): 3.7 min on 16 vCPUs (Intel Xeon).", "Together these used 2.9 vCPU-hours."]}}